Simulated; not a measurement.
{"formula": "ZnCrVO4", "space_group": "Imma", "property": "phonon spectrum", "method": {"name": "harmonic phonons by finite displacements in r²SCAN+U", "program": "Our DFT code for the forces and phonopy 4.13 for the interpolation, with our own scripts for the force constants and sums", "known_error": "In our tests of r²SCAN, 11 of 136 crystals with a measured structure had an imaginary mode, and in 7 crystals whose lowest mode was at 20i to 73i cm⁻¹, VASP's lay within 9 cm⁻¹ of it."}, "notes": ["The force constants are from frozen waves at 6 distinct wavevectors, on a superlattice that is at least 11 Å across.", "Its magnetic state has less symmetry than its space group, as has any distortion that comes with it, which can split modes, and where it makes two kinds of one named point, the softer is listed.", "The LO–TO splitting is from Born charges and ε∞ found by perturbation theory in our DFT code with PBEsol+U, on the crystal as relaxed in PBEsol+U, with a U of 2.8 eV on Cr and 2.4 eV on V, so the longitudinal modes and the highest frequency are less sure than the rest.", "The optical frequencies at Γ are without the shift of the longitudinal modes.", "The zone's boundary is listed only where a wave doubles the cell.", "The forces are those of its calculated ferrimagnetic order at 0 K.", "The dispersion's lines are in the reciprocal axes of the conventional cell, and run from Γ up to the wave that doubles the primitive cell. A point with * is interpolated, which is least sure for the lowest branches, and can make a real mode imaginary. At ζ = 0 the longitudinal modes have their shift for that direction. The moments make some equivalent directions unlike. Each line is only one of those, and its indices don't say which.", "A negative frequency is an imaginary one.", "Wavevectors q are in the reciprocal axes of the conventional cell.", "The remaining notes are on the crystal's structure and ground state.", "In our tests on oxides, the gap in r²SCAN with a U missed measured ones by 0.5 eV on average, and was about as often too wide as too narrow.", "r²SCAN+U can choose the wrong magnetic order, or give one to a crystal that really has none."], "caution": "Some of these results are doubtful; see the notes after them.", "structure": {"cell": {"a": 5.93, "b": 5.894, "c": 8.392}, "sites": [["Zn", "4e", 0, 0.25, 0.6239], ["Cr", "4c", 0.25, 0.25, 0.25], ["V", "4a", 0, 0, 0], ["O", "8h", 0, 0.0234, 0.2421], ["O", "8i", 0.2299, 0.25, 0.0118]], "relaxed_in": "r²SCAN+U (U = 1 eV on Cr and 1 eV on V)", "starting_structure": "a calculated one from the Alexandria database"}, "values": {"has_imaginary_modes": null, "most_imaginary_frequency_cm-1": null, "most_imaginary_at": null, "highest_frequency_cm-1": null, "optical_frequencies_at_gamma_cm-1": null, "highest_longitudinal_frequency_at_gamma_cm-1": null, "frequencies_at_zone_boundary_cm-1": null, "dispersion_cm-1": null, "density_of_states": null, "mean_frequency_cm-1": null, "zero_point_energy_meV_per_atom": null, "vibrational_entropy_J_per_K_mol_atoms": null, "isochoric_heat_capacity_J_per_K_mol_atoms": null}, "ground_state": {"method": "r²SCAN+U", "program": "our DFT code", "energy_above_hull_meV_per_atom": 5, "magnetic_order": "ferrimagnetic"}, "notes_on_the_results": {"notes": ["There are imaginary modes at 4 of the 6 wavevectors that were calculated. The lowest calculated mode is 1242i cm⁻¹ at the zone-boundary point q = (0, 0, 1). It has 81% of its kinetic energy on O and 19% on Cr. O moves furthest. So the crystal, as calculated, would distort at 0 K. But the noise in the force constants is put at 7.68 eV/Å², far above the usual. With a Hubbard U that can mean that the slightest shifts rearrange the electrons, so that the forces aren't proportional to them. The size of that frequency then means little.", "The sums over the modes don't count as values, since they need every mode to be real. With every imaginary mode, which is 4.1% of all, taken as a real one of the same size, the sums over the zone give a mean frequency of 399 cm⁻¹, a zero-point energy of 74.2 meV per atom, and at 298 K an entropy of 16.1 and a heat capacity of 18.1 J/(K·mol of atoms).", "With a Hubbard U, so large an imaginary mode, beside unusually noisy force constants, probably means that the electrons' calculated state is itself unstable, or nearly so, to an order of charges or orbitals that its cell or symmetry leaves out. It then doesn't show that the real crystal distorts. So none of its frequencies counts as a value.", "Its d or f orbitals are ordered, and how its modes split depends on which of their states the search found."]}, "run_times": {"this_property": ["Our DFT code, r²SCAN+U single point, 121 runs (spin-polarised): from 34 s (14 atoms, 192 k-points) to 11 min (28 atoms, 96 k-points) on 16 vCPUs (AMD EPYC), summing to 4.9 h.", "Our DFT code, PBEsol+U single point, 4 runs (14 atoms, spin-polarised): from 9 s (48 k-points, light settings) to 15 s (4×4×4 k-mesh) on 4 vCPUs (AMD EPYC), summing to 47 s.", "Our DFT code, PBEsol+U search for the lowest filling of the orbitals, 2 runs (14 atoms, 16 k-points, spin-polarised, light settings): 6 to 32 s each on 4 vCPUs (AMD EPYC).", "Our DFT code, PBEsol+U relaxation, 2 runs (14 atoms, spin-polarised): 14 s (4×4×4 k-mesh, 7 steps) and 16 s (300 k-points, 2 steps) on 16 vCPUs (AMD EPYC).", "Our DFT code, PBEsol+U single point with band energies, 3 runs (14 atoms, 300 k-points, spin-polarised): from 12 s (bands at 35 k-points) to 17 s (bands at 134 k-points) on 16 vCPUs (AMD EPYC), summing to 42 s.", "Our DFT code, PBEsol+U DFPT permittivity and Born charges with their ground state (14 atoms, 144 k-points, further k-points of its own for the field's response, spin-polarised): 2.0 min on 16 vCPUs (AMD EPYC).", "phonopy, phonon spectrum and thermal properties from given force constants (14 atoms): 10 s on 4 vCPUs (AMD EPYC).", "phonopy, phonon density of states from given force constants (14 atoms): 5 s on 4 vCPUs (AMD EPYC).", "phonopy, phonon dispersion from given force constants (14 atoms): 2 s on 4 vCPUs (AMD EPYC).", "Together these used 79 vCPU-hours."]}}